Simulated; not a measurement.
{"formula": "ZnSc2S4", "space_group": "Fd-3m", "property": "relaxed structure and ground state", "method": {"name": "PBEsol", "program": "VASP 6.6.1", "in_general": "The crystal is relaxed with density functional theory in VASP, a plane-wave PAW code, using PBEsol, a GGA functional, with spin. DFT starts from a learned potential's guess (PET-MAD or PET-OMat) where that lies near the starting structure, and from the starting structure too where the guess goes far. A few collinear magnetic orders are tried wherever a moment survives, and the relaxation keeps the starting symmetry unless such an order lowers it. All this is at 0 K, for perfectly ordered crystals, without zero-point energy, spin–orbit coupling, a Hubbard U or long-range dispersion forces. VASP gives the energies, forces and stresses, and our own optimiser moves the atoms and the cell, with the stress corrected for the finite cutoff."}, "values": {"volume_Å3_per_atom": 20.06, "density_g_per_cm3": 3.35, "formation_energy_eV_per_atom": -1.632, "band_gap_eV": 0.38, "least_direct_gap_eV": 0.38, "magnetic_order": "none"}, "structure": {"origin_choice": 2, "cell": {"a": 10.395}, "sites": [["Zn", "8a", 0.125, 0.125, 0.125], ["Sc", "16d", 0.5, 0.5, 0.5], ["S", "32e", 0.2544, 0.2544, 0.2544]], "relaxed_in": "PBEsol", "starting_structure": "a calculated one from the Materials Project", "before_relaxation": {"space_group": "Fd-3m", "origin_choice": 2, "cell": {"a": 10.5}, "sites": [["Zn", "8a", 0.125, 0.125, 0.125], ["Sc", "16d", 0.5, 0.5, 0.5], ["S", "32e", 0.2544, 0.2544, 0.2544]]}}, "notes_on_the_results": {"notes": ["Relaxed ZnSc₂S₄: space group Fd-3m, 14 atoms in the primitive cell, 20.06 Å³ per atom, 3.35 g/cm³", "Neighbours: Zn has 4 S at 2.33 Å [ZnS₄ tetrahedron]. Sc has 6 S at 2.55 Å [ScS₆ octahedron]. S has 1 Zn at 2.33 Å and 3 Sc at 2.55 Å. The shortest Sc–Sc distance is 3.68 Å.", "Formation energy: −1.632 eV per atom, from hcp Zn (space group P6_3/mmc), hcp Sc (space group P6_3/mmc) and orthorhombic S₈ (space group Fddd).", "Magnetism: no moments survive from a start with parallel spins.", "Band gap (PBEsol): 0.38 eV, direct, at Γ."]}, "run_times": {"this_calculation": ["VASP, PBEsol single point, 2 runs (14 atoms): 41 s (16 k-points, spin-polarised, light settings) and 43 s (4×4×4 k-mesh) on 16 vCPUs (Intel Xeon).", "The learned potential PET-OMat, finite-difference Hessian to precondition DFT's relaxation (14 atoms): 8 s on 4 vCPUs (Intel Xeon).", "VASP, PBEsol relaxation (14 atoms, 4×4×4 k-mesh, 3 steps): 99 s on 16 vCPUs (Intel Xeon).", "VASP, PBEsol single point with band energies (14 atoms, 4×4×4 k-mesh, bands at 36 k-points): 2.1 min on 16 vCPUs (Intel Xeon).", "Together these used 82 vCPU-minutes."]}}